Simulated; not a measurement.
{"formula": "BaBiO(BO3)", "space_group": "C2/m", "property": "elastic stiffness", "method": {"name": "r²SCAN, from the stresses under strains of about 1% with the atoms relaxed, at 0 K", "program": "dft", "known_error": "In our tests of r²SCAN on semiconductors and insulators without moments, the bulk modulus was typically 6% from the measured one (167 crystals), and the shear modulus 4%, mostly too high (57)."}, "notes": ["The constants are the independent ones, in Voigt's notation, with x along a and y in the plane of a and b.", "The first three moduli are a polycrystal's, as Hill's means of Reuss's and Voigt's bounds, and they give the sound speeds and the Debye temperature. The hydrostatic bulk modulus is a single crystal's, in the limit of zero pressure. The minimum conductivity is Cahill's estimate of what vibrations alone would carry in the same solid fully disordered, at high temperature, and isn't the crystal's.", "An elastically stable crystal can still have unstable vibrations.", "The values leave out spin–orbit coupling.", "The remaining notes are on the crystal's structure and ground state.", "With spin–orbit coupling a gap in r²SCAN is usually too narrow, so it needn't be nearer the real one than the gap without."], "caution": "The crystal's structure or ground state is in some doubt; see the notes after the results.", "structure": {"cell": {"a": 13.175, "b": 5.163, "c": 6.571, "beta": 101.15}, "sites": [["Ba", "4i", 0.1755, 0, 0.2105], ["Bi", "4i", 0.4503, 0, 0.2396], ["B", "4i", 0.11, 0, 0.669], ["O", "4i", 0.0432, 0, 0.8062], ["O", "4i", 0.3431, 0, 0.9738], ["O", "8j", 0.1418, 0.2318, 0.5991]], "relaxed_in": "r²SCAN", "starting_structure": "a calculated one from the Open Quantum Materials Database"}, "values": {"bulk_modulus_GPa": 52.4, "shear_modulus_GPa": 26.3, "young_modulus_GPa": 67.6, "poisson_ratio": 0.29, "elastically_stable": true, "elastic_constants_GPa": {"C11": 66.4, "C12": 25.1, "C13": 34.3, "C22": 178, "C23": 25.9, "C33": 93.2, "C44": 17.8, "C55": 25.0, "C66": 21.6, "C15": -8.6, "C25": -2.8, "C35": -5.6, "C46": 5.7}, "density_g_per_cm3": 6.38, "hydrostatic_bulk_modulus_GPa": 48.4, "bulk_modulus_bounds_GPa": [48.4, 56.4], "shear_modulus_bounds_GPa": [22.9, 29.7], "universal_anisotropy_index": 1.6, "bulk_over_shear_modulus": 1.99, "young_moduli_along_x_y_z_GPa": [50.7, 166, 74.4], "linear_compressibilities_along_x_y_z_per_TPa": [11.5, 3.23, 5.94], "longitudinal_sound_speed_km_per_s": 3.7, "transverse_sound_speed_km_per_s": 2.03, "mean_sound_speed_km_per_s": 2.26, "debye_temperature_K": 269, "minimum_lattice_thermal_conductivity_W_per_m_K": 0.69}, "ground_state": {"method": "r²SCAN", "program": "dft", "energy_above_hull_meV_per_atom": 16, "magnetic_order": "none"}, "notes_on_the_results": {"notes": ["The remaining notes are on the crystal's structure and ground state.", "The crystal lies 16 meV per atom above another structure of this formula, one from the Materials Project in space group Pnma.", "Without spin–orbit coupling, a wide gap in r²SCAN of an oxide of Bi is typically within about 10% of the measured edge of absorption."]}, "run_times": {"this_property": ["r²SCAN relaxation in a fixed cell for the elastic constants, 9 runs (14 atoms, 100 k-points): from 11 s (5 steps) to 26 s (6 steps) on 16 vCPUs (AMD EPYC), summing to 2.7 min."]}}